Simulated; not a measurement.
{"formula": "Ba2Cr2OSe2F2", "space_group": "I4/mmm", "property": "band gap", "method": {"name": "HSE06, without phonons or spin–orbit coupling", "program": "dft", "known_error": "In our tests on 44 magnetic insulators of 3d metals, HSE06 missed the measured gap, mostly an edge of absorption, by 0.7 eV on average, and was usually too wide."}, "notes": ["HSE06 can hold up moments and open a false gap in a compound that is really a metal, as many with one d electron or a mixed valence are.", "Coordinates of k are in the reciprocal axes of the conventional cell.", "The remaining notes are on the crystal's structure and ground state.", "Without a U, r²SCAN can turn an insulating oxide or halide with moments into a metal.", "r²SCAN can give a metal moments that are too large, or that the real one lacks, and can choose the wrong order.", "r²SCAN puts the magnetic metals Cr, Fe and Co too low in energy beside many of their compounds, so this crystal's energy above the hull may be too high."], "values": {"band_gap_eV": 1.55, "gap_type": "direct", "valence_top_at": "zone-boundary point k = (0, 0, 1)", "conduction_bottom_at": "zone-boundary point k = (0, 0, 1)", "least_direct_gap_eV": 1.55}, "structure": {"cell": {"a": 4.17, "c": 20.024}, "sites": [["Ba", "4e", 0, 0, 0.1705], ["Cr", "4c", 0, 0.5, 0], ["O", "2a", 0, 0, 0], ["Se", "4e", 0, 0, 0.4099], ["F", "4d", 0, 0.5, 0.25]], "relaxed_in": "r²SCAN", "starting_structure": "a calculated one from the Open Quantum Materials Database"}, "ground_state": {"method": "r²SCAN", "program": "dft", "energy_above_hull_meV_per_atom": 52, "band_gap_eV": 0.0, "magnetic_order": "antiferromagnetic"}, "notes_on_the_results": {"notes": ["The structure was relaxed as a metal's, since r²SCAN leaves it no gap."]}, "run_times": {"this_property": ["HSE06 single point with band energies (9 atoms, 147 k-points, bands at 3 k-points, spin-polarised): 95 s on 16 vCPUs (AMD EPYC)."]}}